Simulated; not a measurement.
{"formula": "MoSb2O6", "space_group": "P-1", "property": "Seebeck coefficient against doping and temperature", "of": {"carriers": "holes"}, "method": {"name": "Boltzmann equation at a constant relaxation time, on r²SCAN's bands with spin–orbit coupling", "program": "The DFT code and BoltzTraP2 26.3.1", "known_error": "In our only tests with gaps over 1 eV in r²SCAN, on three oxides and TiCoSb, whose gaps reach 2.2 eV, it fell short of all 14 measured coefficients, typically by a third. Our checks add no k-points between the lines that a note describes, so a value can occasionally be off by several times what they show, above all where many bands cross near an edge, as in a supercell."}, "notes": ["Each mass is that of one parabolic band with as many holes and the same conductivity or Seebeck coefficient.", "The values without an axis are for grains of all orientations side by side. In so low a symmetry the axes are the conductivity's principal ones, which are found anew at each doping and temperature.", "While one sign of carrier conducts, the coefficient depends on how the relaxation time changes with energy, and not on its length. The second set of values has scattering in proportion to the density of states, which in doped crystals missed measurements by more, nearly always falling short, and sometimes had the wrong sign.", "The highest power factor is sought among the dopings of 10¹⁷ to 10²¹ per cm³ that give the coefficient the carriers' own sign, and leave the Fermi level within 0.5 eV of the gap.", "Doping only moves the Fermi level in the static crystal's bands, which is crude at 10²¹ per cm³. Phonon drag and polarons are left out, and whether the crystal can be so doped or so heated isn't calculated.", "The remaining notes are on the crystal's structure and ground state.", "The gap in r²SCAN is typically 20 to 30% too narrow, by our tests."], "values": {"net_doping_per_cm3": [1e+18, 1e+19, 1e+20, 1e+21], "seebeck_coefficient_microvolt_per_K": {"300 K": [639, 441, 245, 70], "600 K": [707, 509, 311, 120], "900 K": [745, 547, 349, 154]}, "seebeck_coefficient_with_scattering_by_density_of_states_microvolt_per_K": {"300 K": [602, 404, 209, 35], "600 K": [669, 471, 273, 79], "900 K": [708, 511, 313, 117]}, "seebeck_coefficient_by_axis_microvolt_per_K": {"best conducting": {"300 K": [638, 440, 244, 68], "600 K": [705, 506, 308, 117], "900 K": [741, 543, 344, 148]}, "second": {"300 K": [632, 434, 238, 74], "600 K": [711, 513, 317, 134], "900 K": [764, 566, 369, 176]}, "third": {"300 K": [664, 466, 268, 78], "600 K": [726, 527, 328, 131], "900 K": [758, 561, 363, 170]}}, "conductivity_over_relaxation_time_1e18_per_ohm_m_s": {"300 K": [0.017, 0.17, 1.6, 13], "600 K": [0.012, 0.12, 1.2, 9.5], "900 K": [0.0088, 0.088, 0.86, 7.2]}, "conductivity_over_relaxation_time_by_axis_1e18_per_ohm_m_s": {"best conducting": {"300 K": [0.041, 0.4, 3.9, 30], "600 K": [0.029, 0.29, 2.8, 23], "900 K": [0.021, 0.21, 2.0, 17]}, "second": {"300 K": [0.0053, 0.053, 0.51, 3.9], "600 K": [0.0038, 0.037, 0.37, 3.1], "900 K": [0.0029, 0.029, 0.28, 2.5]}, "third": {"300 K": [0.0039, 0.039, 0.39, 3.4], "600 K": [0.0034, 0.034, 0.33, 2.8], "900 K": [0.0027, 0.027, 0.26, 2.2]}}, "undoped_seebeck_coefficient_microvolt_per_K": {"900 K": -285}, "undoped_seebeck_coefficient_with_scattering_by_density_of_states_microvolt_per_K": {"900 K": -725}, "undoped_seebeck_coefficient_by_axis_microvolt_per_K": {"best conducting": {"900 K": -300}, "second": {"900 K": -637}, "third": {"900 K": 542}}, "undoped_conductivity_over_relaxation_time_1e18_per_ohm_m_s": {"900 K": 0.00019}, "undoped_conductivity_over_relaxation_time_by_axis_1e18_per_ohm_m_s": {"best conducting": {"900 K": 0.00033}, "second": {"900 K": 0.00017}, "third": {"900 K": 7.8e-05}}, "undoped_carriers_of_each_sign_per_cm3": {"900 K": 7800000000000000.0}, "fermi_level_below_the_valence_band_top_eV": {"300 K": [-0.13, -0.07, -0.01, 0.09], "600 K": [-0.32, -0.2, -0.08, 0.06], "900 K": [-0.54, -0.36, -0.18, 0.02]}, "conductivity_mass_in_electron_masses": {"300 K": [1.7, 1.7, 1.7, 2.3], "600 K": [2.3, 2.3, 2.4, 3.0], "900 K": [3.2, 3.2, 3.3, 3.9]}, "seebeck_mass_in_electron_masses": {"300 K": [3.1, 3.1, 3.0, 2.4], "600 K": [2.6, 2.6, 2.6, 2.3], "900 K": [2.3, 2.3, 2.3, 2.1]}, "highest_power_factor_over_relaxation_time_1e10_W_per_m_K2_s": {"300 K": 11, "600 K": 17, "900 K": 18}, "doping_at_that_power_factor_per_cm3": {"300 K": 3e+20, "600 K": 4e+20, "900 K": 6e+20}, "seebeck_coefficient_at_that_power_factor_microvolt_per_K": {"300 K": 170, "600 K": 185, "900 K": 192}, "gap_of_these_bands_eV": 1.75}, "structure": {"cell": {"a": 7.534, "b": 7.561, "c": 10.18, "alpha": 70.37, "beta": 70.96, "gamma": 83.29}, "sites": [["Mo", "2i", 0.2229, 0.2765, 0.0152], ["Mo", "2i", 0.2725, 0.7799, -0.001], ["Sb", "2i", 0.0614, 0.1256, 0.6752], ["Sb", "2i", 0.1314, 0.5622, 0.6706], ["Sb", "2i", 0.3806, 0.9202, 0.3349], ["Sb", "2i", 0.4228, 0.3717, 0.3332], ["O", "2i", 0.0219, 0.7345, 0.9405], ["O", "2i", 0.0841, 0.728, 0.1856], ["O", "2i", 0.1278, 0.798, 0.4325], ["O", "2i", 0.1953, 0.3739, 0.5638], ["O", "2i", 0.2363, 0.0232, 0.9413], ["O", "2i", 0.2437, 0.0831, 0.183], ["O", "2i", 0.2568, 0.4689, 0.0643], ["O", "2i", 0.2724, 0.4, 0.8133], ["O", "2i", 0.3088, 0.1146, 0.4353], ["O", "2i", 0.3859, 0.6879, 0.5611], ["O", "2i", 0.3983, 0.7556, 0.8162], ["O", "2i", 0.469, 0.7628, 0.0596]], "relaxed_in": "r²SCAN", "starting_structure": "a measured one from the Crystallography Open Database"}, "ground_state": {"method": "r²SCAN", "program": "dft", "energy_above_hull_meV_per_atom": 0, "magnetic_order": "none"}, "notes_on_the_results": {"notes": ["The bands have a gap of 1.75 eV, against a gap of 1.75 eV without spin–orbit coupling.", "Within 0.3 eV of their top, the valence bands have maxima at Γ (one valley), at Γ (one valley, 0.12 eV lower), at the zone-boundary point k = (0.5, 0, 0.5) (one valley, 0.13 eV lower), at Γ (one valley, 0.21 eV lower) and further off at other points. Here k is in the reciprocal axes of the conventional cell. Valleys with a barrier of under 15 meV between them count as one. Where two bands cross, the interpolation can make the crossing look like a valley.", "The sums count the calculated bands' states within 1.2 eV of the band edges, with BoltzTraP2's limit on the Fermi function's argument (fd._FD_XMAX) set to 60. For the second set, our script finds the mean squared velocity at each energy in bins of 0.005 meV, on up to eight randomly shifted k-meshes.", "BoltzTraP2 interpolated the bands from 789 k-points that symmetry leaves distinct, and misses further points near the edges by about 1 meV. The crystal's lattice planes lie up to 9.1 Å apart, so each k-point near a band edge was put on a line of 12 across the zone, at right angles to those planes. As a check, the sums were repeated with lines of half as many, and with a Fourier series that is smoother from one line to the next, each time with other random shifts. That changes the given tables of Seebeck coefficients and conductivities by 2% or less, with a coefficient's size taken as at least 86 μV/K and at most 500.", "The undoped values hang on the gap, and the coefficient above all on the assumption that electrons and holes have the same relaxation time. At 900 K they hold only for a perfect crystal, since a real one's defects can outnumber so few carriers. At 300 and 600 K so few carriers cross the gap that they aren't given."]}, "run_times": {"this_property": ["r²SCAN+SOC single point with band energies, 4 runs (36 atoms, 18 k-points): from 40 s (bands at 32 k-points) to 3.7 min (bands at 107 k-points) on 16 vCPUs, summing to 7.6 min.", "r²SCAN+SOC single point with band energies, 5 runs (36 atoms, 18 k-points): from 2.4 min (bands at 108 k-points) to 17 min (bands at 107 k-points) on 16 vCPUs (Intel Xeon), summing to 36 min.", "BoltzTraP2, band interpolation and Boltzmann transport, 3 runs (36 atoms, 16 bands): from 20 s (477 irreducible k-points) to 29 s (789 irreducible k-points) on 4 vCPUs (Intel Xeon), summing to 74 s.", "BoltzTraP2, band interpolation and search for valleys (36 atoms, 16 bands, 258 irreducible k-points): 2 s on 4 vCPUs (AMD EPYC).", "Together these used 12 vCPU-hours."]}}